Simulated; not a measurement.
{"series": "abstraction by a radical, as the reaction changes (crystal: Ge; face: (001)-2×1; cover of the other sites: H; at a surface Ge atom)", "what_changes": "the reaction", "about": "These values are gathered from the members' own records, and the series may have further members that aren't given here. A pair of members is compared in the methods that have both. The methods disagree on it if two put it in opposite orders, each by more than any stated margin, and it's otherwise too close to tell if one is within that margin. Signs are counted likewise. A percentage is null where the mean size is within the margin. Agreement between methods doesn't show that they're right.", "quantities": [{"quantity": "the largest rise on the whole way from the reactants to the products, any desorption included, in eV", "methods_and_checks": ["Plane-wave PAW DFT on slabs in the DFT code, with no zero-point terms. A learned potential proposed the structures, r²SCAN+rVV10 converged them, and any other method is a single point on those. This sort of step missed our check against measurements. Against 3 measured activation energies for an H atom to take hydrogen from silicon or diamond, with zero-point terms added and the lowest of our mechanisms for each, r²SCAN+rVV10 was off by 0.15 eV on average (131% of their mean size), and too low in each. Most of that error is diamond's, as silicon has almost no barrier. RPBE has no dispersion term, so can put a state that dispersion binds, as it does a large adsorbed molecule, far too high. The methods' agreement is therefore also counted without it. A value “on a cluster” is a hybrid's on the slab, corrected to the named method on a cluster that is cut from it, and so isn't independent of that hybrid's."], "members": [{"member": "CH₃(g) + H* → CH₄(g)", "r²SCAN+rVV10": 0.12, "CCSD(T) on a cluster": 0.15, "HSE06-D3(BJ)": 0.17, "rev-vdW-DF2": 0.12, "RPBE": 0.15, "ωB97M-V on a cluster": 0.15}, {"member": "Cl(g) + H* → HCl(g)", "note": "A path with no barrier was found. The rise from the adsorbed complex is unknown."}, {"member": "GeH₃(g) + H* → GeH₄(g)", "note": "A path with no barrier was found. The rise from the adsorbed complex is unknown."}, {"member": "H(g) + H* → H₂(g)", "note": "No saddle was found.", "r²SCAN+rVV10": 0.0}, {"member": "SiH₃(g) + H* → SiH₄(g)", "note": "No saddle was found.", "r²SCAN+rVV10": 0.23, "CCSD(T) on a cluster": 0.3, "HSE06-D3(BJ)": 0.34, "rev-vdW-DF2": 0.22, "RPBE": 0.0, "ωB97M-V on a cluster": 0.31}], "agreement": {"margin": 0.03, "all methods but CCSD(T) on a cluster and RPBE and ωB97M-V on a cluster": {"on_each_member's_sign": {"agree": 2, "disagree": 0}, "on_each_pair's_order": {"agree": 1, "disagree": 0}}, "all methods": {"on_each_member's_sign": {"agree": 1, "disagree": 0, "too_close_to_tell": 1}, "on_each_pair's_order": {"agree": 0, "disagree": 1}}, "HSE06-D3(BJ) against r²SCAN+rVV10": {"on_each_member's_sign": {"agree": 2, "disagree": 0}, "on_each_pair's_order": {"agree": 1, "disagree": 0}, "mean_difference": 0.08, "mean_absolute_difference_as_percent_of_the_mean_size": 45.7, "mean_absolute_difference_in_changes_between_members_as_percent_of_their_mean_size": 54.5}, "rev-vdW-DF2 against r²SCAN+rVV10": {"on_each_member's_sign": {"agree": 2, "disagree": 0}, "on_each_pair's_order": {"agree": 1, "disagree": 0}, "mean_difference": -0.005, "mean_absolute_difference_as_percent_of_the_mean_size": 2.9, "mean_absolute_difference_in_changes_between_members_as_percent_of_their_mean_size": 9.1}, "CCSD(T) on a cluster against r²SCAN+rVV10": {"on_each_member's_sign": {"agree": 2, "disagree": 0}, "on_each_pair's_order": {"agree": 1, "disagree": 0}, "mean_difference": 0.05, "mean_absolute_difference_as_percent_of_the_mean_size": 28.6, "mean_absolute_difference_in_changes_between_members_as_percent_of_their_mean_size": 36.4}, "RPBE against r²SCAN+rVV10": {"on_each_member's_sign": {"agree": 1, "disagree": 0, "too_close_to_tell": 1}, "on_each_pair's_order": {"agree": 0, "disagree": 1}, "mean_difference": -0.1, "mean_absolute_difference_as_percent_of_the_mean_size": 74.3, "mean_absolute_difference_in_changes_between_members_as_percent_of_their_mean_size": 236.4}, "ωB97M-V on a cluster against r²SCAN+rVV10": {"on_each_member's_sign": {"agree": 2, "disagree": 0}, "on_each_pair's_order": {"agree": 1, "disagree": 0}, "mean_difference": 0.055, "mean_absolute_difference_as_percent_of_the_mean_size": 31.4, "mean_absolute_difference_in_changes_between_members_as_percent_of_their_mean_size": 45.5}}}, {"quantity": "the adsorption energy, in eV", "methods_and_checks": ["Plane-wave PAW DFT on slabs in the DFT code, with no zero-point terms. A learned potential proposed the structures, r²SCAN+rVV10 converged them, and any other method is a single point on those. This sort of step missed our check against measurements. Against 3 measured activation energies for an H atom to take hydrogen from silicon or diamond, with zero-point terms added and the lowest of our mechanisms for each, r²SCAN+rVV10 was off by 0.15 eV on average (131% of their mean size), and too low in each. Most of that error is diamond's, as silicon has almost no barrier. RPBE has no dispersion term, so can put a state that dispersion binds, as it does a large adsorbed molecule, far too high. The methods' agreement is therefore also counted without it. A value “on a cluster” is a hybrid's on the slab, corrected to the named method on a cluster that is cut from it, and so isn't independent of that hybrid's."], "members": [{"member": "CH₃(g) + H* → CH₄(g)", "r²SCAN+rVV10": -0.14, "CCSD(T) on a cluster": -0.16, "HSE06-D3(BJ)": -0.18, "rev-vdW-DF2": -0.13, "RPBE": 0.15, "ωB97M-V on a cluster": -0.17}, {"member": "Cl(g) + H* → HCl(g)", "note": "Its own record lists a doubt. In its adsorbed state the surface is already a radical, so the gas has begun to react.", "r²SCAN+rVV10": -1.83, "HSE06-D3(BJ)": -1.77, "rev-vdW-DF2": -1.89, "RPBE": -1.41, "ωB97M-V on a cluster": -1.76}, {"member": "GeH₃(g) + H* → GeH₄(g)", "r²SCAN+rVV10": -0.18, "CCSD(T) on a cluster": -0.22, "HSE06-D3(BJ)": -0.26, "rev-vdW-DF2": -0.16, "RPBE": 0.13, "ωB97M-V on a cluster": -0.24}], "agreement": {"margin": 0.03, "all methods but CCSD(T) on a cluster and RPBE and ωB97M-V on a cluster": {"on_each_member's_sign": {"agree": 3, "disagree": 0}, "on_each_pair's_order": {"agree": 2, "disagree": 0, "too_close_to_tell": 1}}, "all methods": {"on_each_member's_sign": {"agree": 1, "disagree": 2}, "on_each_pair's_order": {"agree": 2, "disagree": 0, "too_close_to_tell": 1}}, "HSE06-D3(BJ) against r²SCAN+rVV10": {"on_each_member's_sign": {"agree": 3, "disagree": 0}, "on_each_pair's_order": {"agree": 3, "disagree": 0}, "mean_difference": -0.02, "mean_absolute_difference_as_percent_of_the_mean_size": 8.4, "mean_absolute_difference_in_changes_between_members_as_percent_of_their_mean_size": 8.3}, "rev-vdW-DF2 against r²SCAN+rVV10": {"on_each_member's_sign": {"agree": 3, "disagree": 0}, "on_each_pair's_order": {"agree": 2, "disagree": 0, "too_close_to_tell": 1}, "mean_difference": -0.01, "mean_absolute_difference_as_percent_of_the_mean_size": 4.2, "mean_absolute_difference_in_changes_between_members_as_percent_of_their_mean_size": 4.7}, "RPBE against r²SCAN+rVV10": {"on_each_member's_sign": {"agree": 1, "disagree": 2}, "on_each_pair's_order": {"agree": 2, "disagree": 0, "too_close_to_tell": 1}, "mean_difference": 0.34, "mean_absolute_difference_as_percent_of_the_mean_size": 47.4, "mean_absolute_difference_in_changes_between_members_as_percent_of_their_mean_size": 7.7}, "ωB97M-V on a cluster against r²SCAN+rVV10": {"on_each_member's_sign": {"agree": 3, "disagree": 0}, "on_each_pair's_order": {"agree": 3, "disagree": 0}, "mean_difference": -0.00667, "mean_absolute_difference_as_percent_of_the_mean_size": 7.4, "mean_absolute_difference_in_changes_between_members_as_percent_of_their_mean_size": 7.7}, "CCSD(T) on a cluster against r²SCAN+rVV10": {"on_each_member's_sign": {"agree": 2, "disagree": 0}, "on_each_pair's_order": {"agree": 1, "disagree": 0}, "mean_difference": -0.03, "mean_absolute_difference_as_percent_of_the_mean_size": 18.8, "mean_absolute_difference_in_changes_between_members_as_percent_of_their_mean_size": 50.0}}}, {"quantity": "the reaction energy, in eV", "methods_and_checks": ["Plane-wave PAW DFT on slabs in the DFT code, with no zero-point terms. A learned potential proposed the structures, r²SCAN+rVV10 converged them, and any other method is a single point on those. This sort of step missed our check against measurements. Against 3 measured activation energies for an H atom to take hydrogen from silicon or diamond, with zero-point terms added and the lowest of our mechanisms for each, r²SCAN+rVV10 was off by 0.15 eV on average (131% of their mean size), and too low in each. Most of that error is diamond's, as silicon has almost no barrier. RPBE has no dispersion term, so can put a state that dispersion binds, as it does a large adsorbed molecule, far too high. The methods' agreement is therefore also counted without it. A value “on a cluster” is a hybrid's on the slab, corrected to the named method on a cluster that is cut from it, and so isn't independent of that hybrid's."], "members": [{"member": "CH₃(g) + H* → CH₄(g)", "r²SCAN+rVV10": -1.5, "CCSD(T) on a cluster": -1.54, "HSE06-D3(BJ)": -1.61, "rev-vdW-DF2": -1.73, "RPBE": -1.7, "ωB97M-V on a cluster": -1.62}, {"member": "Cl(g) + H* → HCl(g)", "note": "Its own record lists a doubt.", "r²SCAN+rVV10": -1.43, "HSE06-D3(BJ)": -1.42, "rev-vdW-DF2": -1.54, "RPBE": -1.54, "ωB97M-V on a cluster": -1.38}, {"member": "GeH₃(g) + H* → GeH₄(g)", "r²SCAN+rVV10": -0.58, "CCSD(T) on a cluster": -0.57, "HSE06-D3(BJ)": -0.59, "rev-vdW-DF2": -0.67, "RPBE": -0.65, "ωB97M-V on a cluster": -0.57}, {"member": "H(g) + H* → H₂(g)", "r²SCAN+rVV10": -1.49, "CCSD(T) on a cluster": -1.43, "HSE06-D3(BJ)": -1.4, "rev-vdW-DF2": -1.7, "RPBE": -1.62, "ωB97M-V on a cluster": -1.45}, {"member": "SiH₃(g) + H* → SiH₄(g)", "r²SCAN+rVV10": -0.82, "CCSD(T) on a cluster": -0.86, "HSE06-D3(BJ)": -0.85, "rev-vdW-DF2": -0.94, "RPBE": -0.93, "ωB97M-V on a cluster": -0.95}], "agreement": {"margin": 0.03, "all methods but CCSD(T) on a cluster and RPBE and ωB97M-V on a cluster": {"on_each_member's_sign": {"agree": 5, "disagree": 0}, "on_each_pair's_order": {"agree": 8, "disagree": 0, "too_close_to_tell": 2}}, "all methods": {"on_each_member's_sign": {"agree": 5, "disagree": 0}, "on_each_pair's_order": {"agree": 8, "disagree": 0, "too_close_to_tell": 2}}, "HSE06-D3(BJ) against r²SCAN+rVV10": {"on_each_member's_sign": {"agree": 5, "disagree": 0}, "on_each_pair's_order": {"agree": 8, "disagree": 0, "too_close_to_tell": 2}, "mean_difference": -0.01, "mean_absolute_difference_as_percent_of_the_mean_size": 4.3, "mean_absolute_difference_in_changes_between_members_as_percent_of_their_mean_size": 17.5}, "rev-vdW-DF2 against r²SCAN+rVV10": {"on_each_member's_sign": {"agree": 5, "disagree": 0}, "on_each_pair's_order": {"agree": 9, "disagree": 0, "too_close_to_tell": 1}, "mean_difference": -0.152, "mean_absolute_difference_as_percent_of_the_mean_size": 13.1, "mean_absolute_difference_in_changes_between_members_as_percent_of_their_mean_size": 15.1}, "RPBE against r²SCAN+rVV10": {"on_each_member's_sign": {"agree": 5, "disagree": 0}, "on_each_pair's_order": {"agree": 9, "disagree": 0, "too_close_to_tell": 1}, "mean_difference": -0.124, "mean_absolute_difference_as_percent_of_the_mean_size": 10.7, "mean_absolute_difference_in_changes_between_members_as_percent_of_their_mean_size": 11.2}, "ωB97M-V on a cluster against r²SCAN+rVV10": {"on_each_member's_sign": {"agree": 5, "disagree": 0}, "on_each_pair's_order": {"agree": 9, "disagree": 0, "too_close_to_tell": 1}, "mean_difference": -0.03, "mean_absolute_difference_as_percent_of_the_mean_size": 6.0, "mean_absolute_difference_in_changes_between_members_as_percent_of_their_mean_size": 20.7}, "CCSD(T) on a cluster against r²SCAN+rVV10": {"on_each_member's_sign": {"agree": 4, "disagree": 0}, "on_each_pair's_order": {"agree": 5, "disagree": 0, "too_close_to_tell": 1}, "mean_difference": -0.0025, "mean_absolute_difference_as_percent_of_the_mean_size": 3.4, "mean_absolute_difference_in_changes_between_members_as_percent_of_their_mean_size": 10.2}}}]}